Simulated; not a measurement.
{"formula": "CaSi(BO3)2", "space_group": "R-3", "property": "point defect", "of": {"defect": "La on Ca's site"}, "method": {"name": "r²SCAN supercell at one k-point, searched from several starting structures in PBEsol, corrected for its size, and set against HSE06's band edges", "program": "VASP 6.6.1, with our DFT code for the band edges and the permittivity, and pydefect 0.10.1 for the correction"}, "notes": ["Charges from +1 to −3 were calculated, in a supercell of 110 atoms whose images lie 10.6 Å apart. There, at one mean-value k-point, away from Γ, VASP relaxed 17 defect structures with PBEsol, and then, with r²SCAN, the best at each charge that the defect held. A relaxation stops, often at its first step in the second functional, once it is predicted to gain under 4 meV more in the first or 8 meV in the second, and that gain is counted. One that runs out of steps may have up to 50 meV left. The size correction (after Kumagai and Oba) uses a static permittivity of 7.3 to 9.0 by axis.", "Where La has a partly filled d or f shell, its levels are less sure, since r²SCAN misplaces such a shell.", "The remaining notes are on the crystal's structure and ground state.", "The gap in r²SCAN is typically 20 to 30% too narrow, by our tests."], "caution": "Some of these results are doubtful; see the notes after them.", "structure": {"cell": {"a": 4.616, "c": 15.314}, "sites": [["Ca", "3a", 0, 0, 0], ["Si", "3b", 0, 0, 0.5], ["B", "6c", 0, 0, 0.2307], ["O", "18f", 0.0102, 0.4048, 0.9016]], "relaxed_in": "r²SCAN", "starting_structure": "a calculated one from the Open Quantum Materials Database"}, "values": {"host_band_gap_eV": 7.85, "stable_charges": [1, 0, -1, -2, -3], "transition_levels": [{"charges": "+1/0", "above_valence_band_eV": 6.52, "below_conduction_band_eV": 1.33}, {"charges": "0/-1", "above_valence_band_eV": 6.75, "below_conduction_band_eV": 1.1}, {"charges": "-1/-2", "above_valence_band_eV": 7.21, "below_conduction_band_eV": 0.64}, {"charges": "-2/-3", "above_valence_band_eV": 7.5, "below_conduction_band_eV": 0.36}], "formation_energy_with_fermi_level_at_valence_band_top_eV": {"+1": -3.72, "0": 2.8, "-1": 9.55, "-2": 16.76, "-3": 24.26}, "formation_energy_with_fermi_level_in_mid_gap_eV": 0.2, "growth_for_these_energies": {"favours_the_defect": "most", "chemical_potentials_from_elements_at_0_K_eV": {"La": -3.8, "Ca": -3.05}, "in_equilibrium_with": ["the phases into which the crystal would decompose, in its place", "solid CaB₂O₄ from the Materials Project", "solid CaSi₂B₂O₈ from the Materials Project", "solid B₆O from the Materials Project", "solid Ca₂B₆O₁₁ from the Materials Project", "solid LaSiBO₅ from the Materials Project"]}, "unpaired_electrons": {"+1": 0, "0": 1, "-1": 0, "-2": 1, "-3": 0}, "capture_of_a_carrier": {"charge_before": 0, "captures": "hole", "zero_phonon_line_eV": 6.52, "relaxation_energy_eV": 1.99, "mean_phonon_energy_meV": 95, "huang_rhys_factor": 20.9, "classical_barrier_to_nonradiative_capture_eV": 2.57, "emission_peak_if_radiative_eV": 4.53, "emission_width_at_300_K_eV": 1.05}}, "ground_state": {"method": "r²SCAN", "program": "our DFT code", "energy_above_hull_meV_per_atom": 68, "magnetic_order": "none"}, "notes_on_the_results": {"notes": ["Aligned by the mean electrostatic potential, HSE06's valence-band top lies 0.89 eV below r²SCAN's, and its conduction-band bottom 0.22 eV above r²SCAN's, whose gap is 6.74 eV with the supercell's settings. Unless it is said below, a deep level stays put while those edges move, so its depth changes by that edge's shift.", "At a charge of +1, it has 6 O at 2.43 Å, where Ca had 6 O at 2.38 Å. At a charge of 0, with one unpaired electron and 66% of the atoms' spin on one B and one La, it has 6 O at 2.36 to 2.58 Å and 1 B at 2.75 Å, where Ca had 6 O at 2.38 Å. At a charge of −1, it has 7 O at 2.33 to 2.81 Å and 1 B at 2.53 Å, where Ca had 6 O at 2.38 Å, and lies 0.4 Å off the site. At a charge of −2, with one unpaired electron and 59% of the atoms' spin on one B and one La, it has 6 O at 2.34 to 2.77 Å and 2 B at 2.55 to 2.73 Å, where Ca had 6 O at 2.38 Å, and lies 0.5 Å off the site. At a charge of −3, it has 6 O at 2.36 to 2.81 Å and 2 B at 2.55 to 2.58 Å, where Ca had 6 O at 2.38 Å, and lies 0.5 Å off the site.", "These energies put the crystal 68 meV per atom above its competing phases of other formulas, so it is taken as level with them, which narrows the chemical potentials' range or fixes them.", "At a charge of 0 the defect can capture a hole from the valence-band top, which frees 6.52 eV. The atoms then move, by 3.5 amu^½ Å in mass-weighted distance, and give 1.99 eV to phonons, so the emission peaks at 4.53 eV. Of that relaxation, 0.39 eV is the correction for the cell's size, mostly for the ions' polarisation beyond it. The motion and its forces are only those within the cell. By the forces that set off that motion, the phonons' mean energy is 95 meV, and so the Huang–Rhys factor is 21. That makes the band 1.03 eV wide at half its height in the cold, and 1.05 eV at 300 K. The two states' parabolas cross 2.6 eV up, which is the classical barrier to capture without light. Any error in HSE06's gap passes into these energies. Stiff modes rule the phonons' mean energy, so the Huang–Rhys factor is a lower bound. The hole is taken from its band's edge, though by this method it first traps itself in this crystal, by 0.94 eV, which would lower the zero-phonon line by as much. In our tests in GaN, this method's emission peaks were 0.15 to 0.9 eV too low.", "O₂ is taken as no richer than at 1000 K and 1 bar, and all else is at 0 K. With the Fermi level less than 3.72 eV above the valence-band top its energy is below zero, so it would form until it had pushed the Fermi level back. No growth is in equilibrium with so unstable a crystal. Its own atoms' chemical potentials are on average 0.07 eV higher than those that are used, and one element's may be many times that, which would shift the formation energies, but not the levels.", "By this method, the last electron at a charge of −1, −2 and −3 is bound hardly more deeply, if at all, than one that traps itself in the perfect crystal, which gains 1.11 eV with its self-interaction avoided. So it may belong or pass to the host, and those charges may not be stable. The charge 0 is stable by only 0.12 eV, which is within this method's error, so it may not be stable at all. This La has its usual valence at a charge of +1, so at −2 and −3 the last electrons may be trapped on the host's atoms beside it. Only the nearest neighbours are listed, so longer bonds may be left out. HSE06 often makes so wide a gap too narrow, by a few tenths of an eV or, in the widest, by over 2 eV, so levels may lie further from one edge or both than is given, and one just inside the true gap may be missed. The edges' error also passes into the formation energies of charged states, and of those with a shallow or localised carrier."], "on_the_method": {"known_error": "Twenty donors' levels were 0.15 eV from measured ones on average, but the seven deeper than 0.1 eV were 0.4 off and the worst 1.4; formation energies were 0.5 eV off for Schottky and Frenkel pairs, nearly all in halides, and a like calculation of neutral oxygen vacancies was 0.8 eV off."}}, "run_times": {"this_property": ["Our DFT code, r²SCAN single point (10 atoms, 100 k-points): 5 s on 4 vCPUs (AMD EPYC).", "Our DFT code, HSE06 single point with band energies (10 atoms, 4×4×4 k-mesh, bands at 2 k-points): 29 s on 16 vCPUs (AMD EPYC).", "Our DFT code, r²SCAN single point with band energies (10 atoms, 200 k-points, bands at 4 k-points): 9 s on 4 vCPUs (AMD EPYC).", "Our DFT code, r²SCAN DFPT Γ-point phonons, permittivity and Born charges with their ground state (10 atoms, 100 k-points, further k-points of its own for the field's response): 13 s on 16 vCPUs (AMD EPYC).", "pydefect, finite-size charge corrections, 20 runs: 2 to 3 s each on 4 vCPUs (AMD EPYC), summing to 52 s.", "Its runs, timed or not, include those on the perfect crystal, and any on an element, but not those behind its hull of competing phases."]}}